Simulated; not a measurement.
{"formula": "Ag2PdO2", "space_group": "Immm", "property": "Seebeck coefficient against doping and temperature", "of": {"carriers": "electrons"}, "method": {"name": "Boltzmann equation at a constant relaxation time, on r²SCAN's bands with spin–orbit coupling", "program": "The DFT code and BoltzTraP2 26.3.1", "known_error": "In our tests on 18 doped crystals with gaps under 1 eV in r²SCAN, it missed 76 measured coefficients by 24 μV/K in the median, and nine in ten by under 100."}, "notes": ["BoltzTraP2 interpolated the bands from 408 k-points that symmetry leaves distinct, and misses further points near the edges by about 1 meV.", "The undoped values hang on the gap, and the coefficient above all on the assumption that electrons and holes have the same relaxation time.", "Each mass is that of one parabolic band with as many electrons and the same conductivity or Seebeck coefficient. Those are of the electrons alone, and count the undoped crystal's own among them.", "The values without an axis are for grains of all orientations side by side.", "While one sign of carrier conducts, the coefficient depends on how the relaxation time changes with energy, and not on its length. The second set of values has scattering in proportion to the density of states, which in doped crystals missed measurements by more, nearly always falling short, and sometimes had the wrong sign.", "The highest power factor is sought among the dopings of 10¹⁷ to 10²¹ per cm³ that give the coefficient the carriers' own sign, and leave the Fermi level within 0.5 eV of the gap.", "Doping only moves the Fermi level in the static crystal's bands, which is crude at 10²¹ per cm³. Phonon drag and polarons are left out, and whether the crystal can be so doped or so heated isn't calculated.", "The remaining notes are on the crystal's structure and ground state.", "r²SCAN puts Cu's and Ag's filled d levels too high, so such a compound's gap is typically 0.8 to 1.5 eV too narrow, and can close."], "caution": "Some of these results are doubtful; see the notes after them.", "structure": {"cell": {"a": 3.01, "b": 4.554, "c": 9.938}, "sites": [["Ag", "4i", 0, 0, 0.3576], ["Pd", "2a", 0, 0, 0], ["O", "4j", 0.5, 0, 0.1392]], "relaxed_in": "r²SCAN", "starting_structure": "a measured one from the Crystallography Open Database"}, "values": {"net_doping_per_cm3": [1e+18, 1e+19, 1e+20, 1e+21], "seebeck_coefficient_microvolt_per_K": {"300 K": [-398, -285, -132, -36], "600 K": [-65, -173, -205, -71], "900 K": [-68, -88, -190, -102]}, "seebeck_coefficient_with_scattering_by_density_of_states_microvolt_per_K": {"300 K": [-364, -195, -76, -15], "600 K": [-206, -222, -141, -31], "900 K": [-168, -172, -164, -51]}, "seebeck_coefficient_by_axis_microvolt_per_K": {"a": {"300 K": [-337, -293, -137, -36], "600 K": [41, -91, -206, -69], "900 K": [-15, -37, -169, -99]}, "b": {"300 K": [-416, -274, -125, -38], "600 K": [-108, -201, -202, -76], "900 K": [-66, -87, -192, -110]}, "c": {"300 K": [-470, -292, -135, -34], "600 K": [-272, -300, -210, -67], "900 K": [-194, -204, -223, -96]}}, "conductivity_over_relaxation_time_1e18_per_ohm_m_s": {"300 K": [0.055, 0.49, 4.9, 43], "600 K": [0.85, 1.0, 4.8, 42], "900 K": [3.5, 3.6, 5.9, 40]}, "conductivity_over_relaxation_time_by_axis_1e18_per_ohm_m_s": {"a": {"300 K": [0.062, 0.52, 5.6, 51], "600 K": [1.2, 1.3, 5.6, 50], "900 K": [4.8, 4.9, 7.1, 47]}, "b": {"300 K": [0.066, 0.59, 5.4, 46], "600 K": [0.86, 1.1, 5.2, 45], "900 K": [3.8, 3.9, 6.3, 45]}, "c": {"300 K": [0.038, 0.35, 3.7, 32], "600 K": [0.46, 0.64, 3.6, 31], "900 K": [2.1, 2.2, 4.2, 30]}}, "undoped_seebeck_coefficient_microvolt_per_K": {"300 K": -13, "600 K": -50, "900 K": -65}, "undoped_seebeck_coefficient_with_scattering_by_density_of_states_microvolt_per_K": {"300 K": -346, "600 K": -202, "900 K": -168}, "undoped_seebeck_coefficient_by_axis_microvolt_per_K": {"a": {"300 K": 215, "600 K": 57, "900 K": -12}, "b": {"300 K": -168, "600 K": -94, "900 K": -63}, "c": {"300 K": -512, "600 K": -267, "900 K": -193}}, "undoped_conductivity_over_relaxation_time_1e18_per_ohm_m_s": {"300 K": 0.025, "600 K": 0.84, "900 K": 3.5}, "undoped_conductivity_over_relaxation_time_by_axis_1e18_per_ohm_m_s": {"a": {"300 K": 0.04, "600 K": 1.2, "900 K": 4.8}, "b": {"300 K": 0.025, "600 K": 0.85, "900 K": 3.7}, "c": {"300 K": 0.011, "600 K": 0.44, "900 K": 2.1}}, "undoped_carriers_of_each_sign_per_cm3": {"300 K": 2.9e+17, "600 K": 1.1e+19, "900 K": 5.1e+19}, "fermi_level_above_the_conduction_band_bottom_eV": {"300 K": [-0.07, 0.0, 0.09, 0.32], "600 K": [-0.08, -0.06, 0.06, 0.31], "900 K": [-0.06, -0.05, 0.02, 0.29]}, "conductivity_mass_in_electron_masses": {"300 K": [0.58, 0.58, 0.58, 0.65], "600 K": [0.59, 0.59, 0.59, 0.67], "900 K": [0.62, 0.62, 0.62, 0.7]}, "seebeck_mass_in_electron_masses": {"300 K": [0.87, 0.91, 1.1, 1.2], "600 K": [1.1, 1.1, 1.1, 1.2], "900 K": [1.2, 1.2, 1.2, 1.2]}, "highest_power_factor_over_relaxation_time_1e10_W_per_m_K2_s": {"300 K": 8.7, "600 K": 25, "900 K": 44}, "doping_at_that_power_factor_per_cm3": {"300 K": 1e+20, "600 K": 3e+20, "900 K": 6e+20}, "seebeck_coefficient_at_that_power_factor_microvolt_per_K": {"300 K": -110, "600 K": -126, "900 K": -128}, "gap_of_these_bands_eV": 0.25}, "ground_state": {"method": "r²SCAN", "program": "dft", "energy_above_hull_meV_per_atom": 33, "magnetic_order": "none"}, "notes_on_the_results": {"notes": ["The undoped crystal's own electrons and holes change the coefficient by 10 μV/K or more up to 10¹⁸ per cm³ at 300 K, up to 10¹⁹ at 600 K and up to 10²⁰ at 900 K, and the second set's often at heavier doping and lower temperature too. Those values hang on the gap, and on giving electrons and holes the same relaxation time. r²SCAN usually makes a gap too narrow. HSE06 gives these bands a gap of 1.10 eV.", "The bands have a gap of 0.25 eV, against a gap of 0.26 eV without spin–orbit coupling.", "Within 0.3 eV of their bottom, the conduction bands have minima at Γ (one valley) and at a point near k = (0.25, 0, 0.99) (2 valleys, 0.06 eV higher). Here k is in the reciprocal axes of the conventional cell. Valleys with a barrier of under 15 meV between them count as one."]}, "run_times": {"this_property": ["r²SCAN+SOC single point with band energies, 3 runs (5 atoms, 320 k-points): from 12 s (bands at 154 k-points) to 33 s (bands at 194 k-points) on 16 vCPUs, summing to 58 s.", "BoltzTraP2, band interpolation and Boltzmann transport (5 atoms, 4 bands, 408 irreducible k-points): 6 s on 4 vCPUs (AMD EPYC).", "BoltzTraP2, band interpolation and search for valleys (5 atoms, 4 bands, 408 irreducible k-points): 5 s on 4 vCPUs (AMD EPYC).", "Together these used 16 vCPU-minutes."]}}